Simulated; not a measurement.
{"material": "amorphous Ca₀.₉Pr₀.₁O₁.₀₅ on GaN", "family": "amorphous insulators on GaN and silicon carbide", "design": {"channel": "GaN", "host": "Ca", "guest": "Pr", "share": 0.1, "nitrogen": 0}, "what": "one periodic stack of partly crystallised Ca₀.₉Pr₀.₁O₁.₀₅ and GaN(0001), with two interfaces", "formula": "Ca50Ga120Pr6H18N120O68", "method": "Quenched from the melt with the learned potential PET-MAD, and partly relaxed in r²SCAN (our DFT code) with the channel's inner planes held. The barriers use this stack's line-up, HSE06 edges for the channel, and dielectric-dependent PBE0 edges for the vibrating glass. The channel is two mirrored halves, whose backs are capped with hydrogen and face each other across a gap.", "check_against_measurements": {"summary": "Barriers for holes were compared with 18 photoemission values from three groups, mostly of simple oxides on GaN. A change of insulator within one group's values was 0.63 eV off, against 1.03 eV for predicting no change, but among the metal oxides alone it was hardly better than predicting no change. Barriers for electrons failed the same check (1.6 eV off, no better than no change), and oxynitrides, the interface's own dipole and the other properties are unchecked.", "properties": {"barrier for holes": {"bar": "missed, with an error in a change of 0.63 eV, where 0.5 was allowed and predicting no change gives 1.03", "least_change_taken_as_resolved": "0.65 eV"}}, "failed": {"barrier for electrons": "an error in a change of 1.63 eV, against a bar of 0.50 and 1.60 for predicting no change"}}, "known_limit": "Against 12 measured cases on GaN and SiC, ten of this method's conduction edges were within about 0.8 eV, as often high as low. MgO's was about 3 eV too low, and that of an oxide of Al and Ti 1.5 eV too high. So a change in the barrier for electrons between insulators was no better than predicting none. Where our DFT code holds a lanthanide's 4f shell in the core, it uses pslibrary's PAW files with an added f projector. That projector was set by agreement with VASP, so a repeat in VASP isn't wholly independent.", "caveats": ["The learned potential treated Pr as La. DFT has Pr with its 4f shell in the core, so the edges leave out any 4f levels.", "By our own rule, a cell is partly crystallised if its cations' strongest Bragg peak is over half a perfect crystal's. Glassy ones have 0.15 to 0.4 of it, and some lie between.", "The hybrid's gaps of these glasses can miss those of real films by about 2 eV either way. Silica's is 9.9 eV against a measured 8.9 (Afanas'ev and Stesmans, 2000), and MgO's barriers on GaN are 2.3 eV for holes and 0.1 for electrons, against a measured 1.2 and 2.8 (Supardan and colleagues, 2019)."], "caution": "Some of these results are doubtful; see the notes after them.", "quench_ps": 13.8, "partly_crystallised": true, "strongest_bragg_peak_of_the_cations": 0.682, "barriers_ev": {"electrons": 1.217, "holes": 0.411}, "r2scan_gap_at_one_k_point_ev": 1.124, "largest_force_left_ev_angstrom": 0.078, "structure_from_learned_potential": {"lattice_angstrom": [[9.567, 5.524, 0.0], [-9.567, 5.524, 0.0], [0.0, 0.0, 54.53]], "sites_fractional": [["Ga", 0.0096, 0.4937, 0.5165], ["Ga", 0.1534, 0.8224, 0.5161], ["Ga", 0.0056, 0.0138, 0.5163], ["Ga", 0.1654, 0.3318, 0.5082], ["Ga", 0.338, 0.6799, 0.516], ["Ga", 0.3416, 0.1593, 0.5157], ["Ga", 0.4903, 0.4921, 0.5174], ["Ga", 0.6755, 0.8274, 0.5163], ["Ga", 0.5003, 0.9999, 0.5083], ["Ga", 0.6724, 0.3469, 0.5167], ["Ga", 0.833, 0.6664, 0.507], ["Ga", 0.8184, 0.1561, 0.5163], ["N", 0.1665, 0.6648, 0.5031], ["N", 0.3248, 0.9863, 0.5022], ["N", 0.1783, 0.1695, 0.5024], ["N", 0.3315, 0.5063, 0.5035], ["N", 0.5114, 0.8362, 0.5026], ["N", 0.5004, 0.3331, 0.5037], ["N", 0.6585, 0.6547, 0.5023], ["N", 0.8336, 0.9989, 0.5033], ["N", 0.6632, 0.1747, 0.5025], ["N", 0.8451, 0.5027, 0.5027], ["N", 0.9977, 0.8412, 0.5026], ["N", 0.9911, 0.3205, 0.5025], ["Ga", 0.1666, 0.6664, 0.4675], ["Ga", 0.3307, 0.9983, 0.4664], ["Ga", 0.1681, 0.1652, 0.4664], ["Ga", 0.3353, 0.5028, 0.4669], ["Ga", 0.5016, 0.8321, 0.4665], ["Ga", 0.5003, 0.3336, 0.4678], ["Ga", 0.6633, 0.6652, 0.4663], ["Ga", 0.8334, 0.9999, 0.4677], ["Ga", 0.6681, 0.1696, 0.4666], ["Ga", 0.8348, 0.4979, 0.4665], ["Ga", 0.0021, 0.8367, 0.4664], ["Ga", 0.997, 0.3317, 0.4665], ["N", 0.0, 0.5, 0.4552], ["N", 0.1667, 0.8333, 0.4552], ["N", 0.0, 0.0, 0.4552], ["N", 0.1667, 0.3333, 0.4552], ["N", 0.3333, 0.6667, 0.4552], ["N", 0.3333, 0.1667, 0.4552], ["N", 0.5, 0.5, 0.4552], ["N", 0.6667, 0.8333, 0.4552], ["N", 0.5, 0.0, 0.4552], ["N", 0.6667, 0.3333, 0.4552], ["N", 0.8333, 0.6667, 0.4552], ["N", 0.8333, 0.1667, 0.4552], ["Ga", 0.0, 0.5, 0.4193], ["Ga", 0.1667, 0.8333, 0.4193], ["Ga", 0.0, 0.0, 0.4193], ["Ga", 0.1667, 0.3333, 0.4193], ["Ga", 0.3333, 0.6667, 0.4193], ["Ga", 0.3333, 0.1667, 0.4193], ["Ga", 0.5, 0.5, 0.4193], ["Ga", 0.6667, 0.8333, 0.4193], ["Ga", 0.5, 0.0, 0.4193], ["Ga", 0.6667, 0.3333, 0.4193], ["Ga", 0.8333, 0.6667, 0.4193], ["Ga", 0.8333, 0.1667, 0.4193], ["N", 0.1667, 0.6667, 0.4075], ["N", 0.3333, 1.0, 0.4075], ["N", 0.1667, 0.1667, 0.4075], ["N", 0.3333, 0.5, 0.4075], ["N", 0.5, 0.8333, 0.4075], ["N", 0.5, 0.3333, 0.4075], ["N", 0.6667, 0.6667, 0.4075], ["N", 0.8333, 1.0, 0.4075], ["N", 0.6667, 0.1667, 0.4075], ["N", 0.8333, 0.5, 0.4075], ["N", 0.0, 0.8333, 0.4075], ["N", 1.0, 0.3333, 0.4075], ["Ga", 0.1667, 0.6667, 0.3717], ["Ga", 0.3333, 1.0, 0.3717], ["Ga", 0.1667, 0.1667, 0.3717], ["Ga", 0.3333, 0.5, 0.3717], ["Ga", 0.5, 0.8333, 0.3717], ["Ga", 0.5, 0.3333, 0.3717], ["Ga", 0.6667, 0.6667, 0.3717], ["Ga", 0.8333, 1.0, 0.3717], ["Ga", 0.6667, 0.1667, 0.3717], ["Ga", 0.8333, 0.5, 0.3717], ["Ga", 0.0, 0.8333, 0.3717], ["Ga", 1.0, 0.3333, 0.3717], ["N", 0.0, 0.5, 0.3599], ["N", 0.1667, 0.8333, 0.3599], ["N", 0.0, 0.0, 0.3599], ["N", 0.1667, 0.3333, 0.3599], ["N", 0.3333, 0.6667, 0.3599], ["N", 0.3333, 0.1667, 0.3599], ["N", 0.5, 0.5, 0.3599], ["N", 0.6667, 0.8333, 0.3599], ["N", 0.5, 0.0, 0.3599], ["N", 0.6667, 0.3333, 0.3599], ["N", 0.8333, 0.6667, 0.3599], ["N", 0.8333, 0.1667, 0.3599], ["Ga", 0.0, 0.5, 0.324], ["Ga", 0.1667, 0.8333, 0.324], ["Ga", 0.0, 0.0, 0.324], ["Ga", 0.1667, 0.3333, 0.324], ["Ga", 0.3333, 0.6667, 0.324], ["Ga", 0.3333, 0.1667, 0.324], ["Ga", 0.5, 0.5, 0.324], ["Ga", 0.6667, 0.8333, 0.324], ["Ga", 0.5, 0.0, 0.324], ["Ga", 0.6667, 0.3333, 0.324], ["Ga", 0.8333, 0.6667, 0.324], ["Ga", 0.8333, 0.1667, 0.324], ["N", 0.1667, 0.6667, 0.3123], ["N", 0.3333, 1.0, 0.3123], ["N", 0.1667, 0.1667, 0.3123], ["N", 0.3333, 0.5, 0.3123], ["N", 0.5, 0.8333, 0.3123], ["N", 0.5, 0.3333, 0.3123], ["N", 0.6667, 0.6667, 0.3123], ["N", 0.8333, 1.0, 0.3123], ["N", 0.6667, 0.1667, 0.3123], ["N", 0.8333, 0.5, 0.3123], ["N", 0.0, 0.8333, 0.3123], ["N", 1.0, 0.3333, 0.3123], ["H", 0.3333, 1.0, 0.2936], ["H", 0.1667, 0.1667, 0.2936], ["H", 0.3333, 0.5, 0.2936], ["H", 0.5, 0.8333, 0.2936], ["H", 0.6667, 0.6667, 0.2936], ["H", 0.6667, 0.1667, 0.2936], ["H", 0.8333, 0.5, 0.2936], ["H", 0.0, 0.8333, 0.2936], ["H", 1.0, 0.3333, 0.2936], ["Ga", 0.0138, 0.5083, 0.0005], ["Ga", 0.1652, 0.8448, 0.9971], ["Ga", 0.0029, 0.0068, 0.999], ["Ga", 0.163, 0.3276, 0.0117], ["Ga", 0.338, 0.6701, 0.9988], ["Ga", 0.3396, 0.1884, 0.9998], ["Ga", 0.4832, 0.4836, 0.001], ["Ga", 0.6733, 0.8333, 0.9983], ["Ga", 0.4952, 0.9927, 0.9967], ["Ga", 0.6616, 0.3255, 0.9988], ["Ga", 0.8183, 0.6518, 0.9981], ["Ga", 0.8294, 0.17, 0.9977], ["N", 0.1751, 0.6805, 0.011], ["N", 0.3341, 0.0111, 0.0092], ["N", 0.1686, 0.1637, 0.0142], ["N", 0.3284, 0.5002, 0.0133], ["N", 0.5043, 0.8323, 0.011], ["N", 0.5075, 0.3358, 0.0136], ["N", 0.6548, 0.6562, 0.0107], ["N", 0.8363, 0.0065, 0.0109], ["N", 0.6611, 0.1601, 0.0108], ["N", 0.8359, 0.4936, 0.0105], ["N", 0.9895, 0.8296, 0.0097], ["N", 0.9973, 0.333, 0.0124], ["Ga", 0.1687, 0.6698, 0.047], ["Ga", 0.3342, 0.0012, 0.0461], ["Ga", 0.167, 0.1619, 0.0496], ["Ga", 0.337, 0.5045, 0.0492], ["Ga", 0.5016, 0.8343, 0.0467], ["Ga", 0.5015, 0.3333, 0.0485], ["Ga", 0.666, 0.6662, 0.0469], ["Ga", 0.8335, 0.0011, 0.0468], ["Ga", 0.665, 0.165, 0.0466], ["Ga", 0.8328, 0.499, 0.0468], ["Ga", 0.9985, 0.832, 0.0463], ["Ga", 0.9948, 0.3329, 0.0488], ["N", 0.0, 0.5, 0.0594], ["N", 0.1667, 0.8333, 0.0594], ["N", 0.0, 0.0, 0.0594], ["N", 0.1667, 0.3333, 0.0594], ["N", 0.3333, 0.6667, 0.0594], ["N", 0.3333, 0.1667, 0.0594], ["N", 0.5, 0.5, 0.0594], ["N", 0.6667, 0.8333, 0.0594], ["N", 0.5, 0.0, 0.0594], ["N", 0.6667, 0.3333, 0.0594], ["N", 0.8333, 0.6667, 0.0594], ["N", 0.8333, 0.1667, 0.0594], ["Ga", 0.0, 0.5, 0.0953], ["Ga", 0.1667, 0.8333, 0.0953], ["Ga", 0.0, 0.0, 0.0953], ["Ga", 0.1667, 0.3333, 0.0953], ["Ga", 0.3333, 0.6667, 0.0953], ["Ga", 0.3333, 0.1667, 0.0953], ["Ga", 0.5, 0.5, 0.0953], ["Ga", 0.6667, 0.8333, 0.0953], ["Ga", 0.5, 0.0, 0.0953], ["Ga", 0.6667, 0.3333, 0.0953], ["Ga", 0.8333, 0.6667, 0.0953], ["Ga", 0.8333, 0.1667, 0.0953], ["N", 0.1667, 0.6667, 0.107], ["N", 0.3333, 1.0, 0.107], ["N", 0.1667, 0.1667, 0.107], ["N", 0.3333, 0.5, 0.107], ["N", 0.5, 0.8333, 0.107], ["N", 0.5, 0.3333, 0.107], ["N", 0.6667, 0.6667, 0.107], ["N", 0.8333, 1.0, 0.107], ["N", 0.6667, 0.1667, 0.107], ["N", 0.8333, 0.5, 0.107], ["N", 0.0, 0.8333, 0.107], ["N", 1.0, 0.3333, 0.107], ["Ga", 0.1667, 0.6667, 0.1429], ["Ga", 0.3333, 1.0, 0.1429], ["Ga", 0.1667, 0.1667, 0.1429], ["Ga", 0.3333, 0.5, 0.1429], ["Ga", 0.5, 0.8333, 0.1429], ["Ga", 0.5, 0.3333, 0.1429], ["Ga", 0.6667, 0.6667, 0.1429], ["Ga", 0.8333, 1.0, 0.1429], ["Ga", 0.6667, 0.1667, 0.1429], ["Ga", 0.8333, 0.5, 0.1429], ["Ga", 0.0, 0.8333, 0.1429], ["Ga", 1.0, 0.3333, 0.1429], ["N", 0.0, 0.5, 0.1546], ["N", 0.1667, 0.8333, 0.1546], ["N", 0.0, 0.0, 0.1546], ["N", 0.1667, 0.3333, 0.1546], ["N", 0.3333, 0.6667, 0.1546], ["N", 0.3333, 0.1667, 0.1546], ["N", 0.5, 0.5, 0.1546], ["N", 0.6667, 0.8333, 0.1546], ["N", 0.5, 0.0, 0.1546], ["N", 0.6667, 0.3333, 0.1546], ["N", 0.8333, 0.6667, 0.1546], ["N", 0.8333, 0.1667, 0.1546], ["Ga", 0.0, 0.5, 0.1905], ["Ga", 0.1667, 0.8333, 0.1905], ["Ga", 0.0, 0.0, 0.1905], ["Ga", 0.1667, 0.3333, 0.1905], ["Ga", 0.3333, 0.6667, 0.1905], ["Ga", 0.3333, 0.1667, 0.1905], ["Ga", 0.5, 0.5, 0.1905], ["Ga", 0.6667, 0.8333, 0.1905], ["Ga", 0.5, 0.0, 0.1905], ["Ga", 0.6667, 0.3333, 0.1905], ["Ga", 0.8333, 0.6667, 0.1905], ["Ga", 0.8333, 0.1667, 0.1905], ["N", 0.1667, 0.6667, 0.2023], ["N", 0.3333, 1.0, 0.2023], ["N", 0.1667, 0.1667, 0.2023], ["N", 0.3333, 0.5, 0.2023], ["N", 0.5, 0.8333, 0.2023], ["N", 0.5, 0.3333, 0.2023], ["N", 0.6667, 0.6667, 0.2023], ["N", 0.8333, 1.0, 0.2023], ["N", 0.6667, 0.1667, 0.2023], ["N", 0.8333, 0.5, 0.2023], ["N", 0.0, 0.8333, 0.2023], ["N", 1.0, 0.3333, 0.2023], ["H", 0.3333, 1.0, 0.221], ["H", 0.1667, 0.1667, 0.221], ["H", 0.3333, 0.5, 0.221], ["H", 0.5, 0.8333, 0.221], ["H", 0.6667, 0.6667, 0.221], ["H", 0.6667, 0.1667, 0.221], ["H", 0.8333, 0.5, 0.221], ["H", 0.0, 0.8333, 0.221], ["H", 1.0, 0.3333, 0.221], ["O", 0.5047, 0.3378, 0.64], ["O", 0.7298, 0.4635, 0.6887], ["O", 0.9365, 0.8639, 0.592], ["Ca", 0.8107, 0.7004, 0.848], ["Pr", 0.2093, 0.7187, 0.873], ["Ca", 0.2788, 0.8832, 0.666], ["O", 0.4378, 0.2266, 0.9188], ["O", 0.2721, 0.5395, 0.5954], ["O", 0.1542, 0.8612, 0.9638], ["O", 0.8317, 0.6618, 0.641], ["Ca", 0.8705, 0.6722, 0.5663], ["O", 0.3857, 0.671, 0.8619], ["O", 0.8318, 0.2033, 0.9642], ["Ca", 0.8863, 0.5208, 0.8866], ["O", 0.4082, 0.4136, 0.6961], ["Ca", 0.0588, 0.1052, 0.6194], ["O", 0.8425, 0.3272, 0.6447], ["O", 0.4422, 0.4676, 0.5501], ["O", 0.0421, 0.0809, 0.5478], ["O", 0.3454, 0.748, 0.9107], ["O", 0.8424, 0.9901, 0.6416], ["O", 0.6494, 0.5827, 0.7386], ["O", 0.7492, 0.1189, 0.5477], ["Ca", 0.7355, 0.4236, 0.6226], ["O", 0.0595, 0.5096, 0.9675], ["O", 0.0578, 0.7652, 0.693], ["O", 0.0453, 0.4592, 0.5478], ["Ca", 0.495, 0.0347, 0.8242], ["Ca", 0.4927, 0.6762, 0.5694], ["Ca", 0.5717, 0.237, 0.8862], ["Ca", 0.5478, 0.746, 0.8322], ["Ca", 0.3965, 0.1053, 0.6206], ["O", 0.3748, 0.1195, 0.547], ["Ca", 0.738, 0.7571, 0.7635], ["O", 0.003, 0.7037, 0.8614], ["Ca", 0.6114, 0.8718, 0.6676], ["O", 0.0852, 0.7831, 0.5477], ["O", 0.688, 0.9686, 0.9173], ["Ca", 0.3861, 0.7613, 0.6216], ["Ca", 0.9471, 0.7948, 0.9473], ["Pr", 0.5252, 0.4038, 0.8308], ["Ca", 0.2742, 0.2027, 0.6711], ["O", 0.5489, 0.6154, 0.9188], ["Pr", 0.8554, 0.4426, 0.9477], ["Ca", 0.5161, 0.653, 0.7167], ["Ca", 0.5473, 0.8853, 0.8839], ["Ca", 0.4908, 0.3082, 0.5697], ["Ca", 0.1976, 0.3612, 0.7118], ["Ca", 0.8353, 0.6722, 0.7134], ["O", 0.0628, 0.1167, 0.6954], ["Ca", 0.3427, 0.5449, 0.8989], ["O", 0.6724, 0.4513, 0.8636], ["O", 0.4958, 0.0312, 0.8648], ["O", 0.5157, 0.2348, 0.8138], ["Ca", 0.9735, 0.283, 0.9005], ["Pr", 0.2031, 0.1232, 0.9326], ["O", 0.7202, 0.8397, 0.966], ["Ca", 0.7225, 0.1005, 0.6205], ["O", 0.1532, 0.2997, 0.643], ["O", 0.9299, 0.8659, 0.7377], ["O", 0.4787, 0.9487, 0.9641], ["Ca", 0.9521, 0.54, 0.6698], ["O", 0.4998, 0.9859, 0.6435], ["O", 0.0624, 0.4351, 0.6928], ["Ca", 0.5211, 0.9768, 0.7214], ["O", 0.5975, 0.2021, 0.719], ["O", 0.0557, 0.0727, 0.9675], ["O", 0.9765, 0.6393, 0.9233], ["Ca", 0.8341, 0.9959, 0.5698], ["Ca", 0.7405, 0.7912, 0.6196], ["Ca", 0.6119, 0.5474, 0.6654], ["O", 0.3434, 0.6317, 0.9661], ["O", 0.6262, 0.304, 0.9654], ["Ca", 0.1618, 0.324, 0.5715], ["O", 0.7851, 0.6007, 0.9654], ["Ca", 0.8366, 0.3284, 0.5707], ["O", 0.9285, 0.551, 0.5933], ["Pr", 0.2064, 0.6625, 0.7122], ["O", 0.7058, 0.4123, 0.5485], ["Ca", 0.5542, 0.3741, 0.7213], ["O", 0.9781, 0.9627, 0.9191], ["O", 0.3673, 0.3421, 0.9738], ["O", 0.3515, 0.0722, 0.6892], ["O", 0.1658, 0.3168, 0.9224], ["O", 0.6101, 0.8897, 0.594], ["O", 0.7054, 0.7901, 0.5478], ["Ca", 0.527, 0.783, 0.9432], ["Ca", 0.0665, 0.4349, 0.623], ["Ca", 0.1699, 0.6606, 0.5715], ["O", 0.6534, 0.6274, 0.8156], ["Ca", 0.0473, 0.7634, 0.6191], ["O", 0.7102, 0.8205, 0.8637], ["Ca", 0.9535, 0.2163, 0.6707], ["O", 0.2996, 0.854, 0.7391], ["O", 0.617, 0.851, 0.7426], ["Ca", 0.8598, 0.0353, 0.9468], ["Ca", 0.1938, 0.407, 0.9598], ["O", 0.4166, 0.7897, 0.6926], ["O", 0.3701, 0.7479, 0.5477], ["Ca", 0.5013, 0.9922, 0.5716], ["O", 0.2739, 0.2207, 0.5937], ["Ca", 0.2123, 0.7219, 0.9446], ["Ca", 0.8322, 0.9732, 0.7162], ["Ca", 0.5433, 0.4357, 0.943], ["Ca", 0.3613, 0.4259, 0.624], ["O", 0.3035, 0.5655, 0.7362], ["Ca", 0.17, 0.9957, 0.5707], ["O", 0.1535, 0.6647, 0.6412], ["O", 0.7773, 0.3074, 0.9091], ["Ca", 0.1625, 0.9521, 0.7203], ["O", 0.4831, 0.8524, 0.8039], ["O", 0.6105, 0.2093, 0.5956], ["O", 0.1588, 0.9862, 0.6423], ["O", 0.7323, 0.7739, 0.6896], ["O", 0.5244, 0.6597, 0.6371], ["O", 0.0806, 0.4872, 0.8842], ["Ca", 0.7567, 0.811, 0.9027], ["Pr", 0.622, 0.2096, 0.6794], ["Ca", 0.4103, 0.7714, 0.7659], ["Ca", 0.95, 0.8819, 0.6668], ["Ca", 0.6109, 0.1245, 0.9408], ["O", 0.2921, 0.8913, 0.5939], ["O", 0.7291, 0.0711, 0.6898], ["O", 0.9541, 0.2225, 0.5944]]}, "structure_after_r2scan": {"lattice_angstrom": [[9.567, 5.524, 0.0], [-9.567, 5.524, 0.0], [0.0, 0.0, 54.53]], "sites_fractional": [["Ga", 0.01, 0.4949, 0.517], ["Ga", 0.154, 0.8241, 0.5166], ["Ga", 0.0058, 0.0146, 0.5168], ["Ga", 0.1656, 0.332, 0.5092], ["Ga", 0.3379, 0.6804, 0.5165], ["Ga", 0.3419, 0.1605, 0.5161], ["Ga", 0.4917, 0.4939, 0.5179], ["Ga", 0.6764, 0.8288, 0.5168], ["Ga", 0.5005, 1.0, 0.5093], ["Ga", 0.6721, 0.3467, 0.517], ["Ga", 0.8335, 0.6665, 0.508], ["Ga", 0.8193, 0.158, 0.5168], ["N", 0.1668, 0.6662, 0.5034], ["N", 0.3258, 0.9878, 0.5026], ["N", 0.1783, 0.17, 0.5026], ["N", 0.3317, 0.5065, 0.5038], ["N", 0.5114, 0.8366, 0.5029], ["N", 0.5006, 0.3343, 0.5038], ["N", 0.6599, 0.6565, 0.5026], ["N", 0.834, 0.0004, 0.5036], ["N", 0.6632, 0.1744, 0.5028], ["N", 0.845, 0.5031, 0.5029], ["N", 0.9979, 0.8415, 0.5029], ["N", 0.9924, 0.3223, 0.5028], ["Ga", 0.1666, 0.6666, 0.4678], ["Ga", 0.3309, 0.9983, 0.4668], ["Ga", 0.1683, 0.1656, 0.4668], ["Ga", 0.335, 0.5027, 0.4673], ["Ga", 0.5018, 0.8324, 0.4669], ["Ga", 0.5003, 0.3338, 0.4681], ["Ga", 0.6636, 0.6653, 0.4668], ["Ga", 0.8334, 0.0001, 0.4679], ["Ga", 0.6678, 0.1694, 0.4669], ["Ga", 0.8349, 0.4982, 0.4669], ["Ga", 0.0018, 0.8367, 0.4668], ["Ga", 0.9972, 0.3317, 0.4669], ["N", 0.0, 0.5, 0.4552], ["N", 0.1667, 0.8333, 0.4552], ["N", 0.0, 0.0, 0.4552], ["N", 0.1667, 0.3333, 0.4552], ["N", 0.3333, 0.6667, 0.4552], ["N", 0.3333, 0.1667, 0.4552], ["N", 0.5, 0.5, 0.4552], ["N", 0.6667, 0.8333, 0.4552], ["N", 0.5, 0.0, 0.4552], ["N", 0.6667, 0.3333, 0.4552], ["N", 0.8333, 0.6667, 0.4552], ["N", 0.8333, 0.1667, 0.4552], ["Ga", 0.0, 0.5, 0.4193], ["Ga", 0.1667, 0.8333, 0.4193], ["Ga", 0.0, 0.0, 0.4193], ["Ga", 0.1667, 0.3333, 0.4193], ["Ga", 0.3333, 0.6667, 0.4193], ["Ga", 0.3333, 0.1667, 0.4193], ["Ga", 0.5, 0.5, 0.4193], ["Ga", 0.6667, 0.8333, 0.4193], ["Ga", 0.5, 0.0, 0.4193], ["Ga", 0.6667, 0.3333, 0.4193], ["Ga", 0.8333, 0.6667, 0.4193], ["Ga", 0.8333, 0.1667, 0.4193], ["N", 0.1667, 0.6667, 0.4075], ["N", 0.3333, 1.0, 0.4075], ["N", 0.1667, 0.1667, 0.4075], ["N", 0.3333, 0.5, 0.4075], ["N", 0.5, 0.8333, 0.4075], ["N", 0.5, 0.3333, 0.4075], ["N", 0.6667, 0.6667, 0.4075], ["N", 0.8333, 1.0, 0.4075], ["N", 0.6667, 0.1667, 0.4075], ["N", 0.8333, 0.5, 0.4075], ["N", 0.0, 0.8333, 0.4075], ["N", 1.0, 0.3333, 0.4075], ["Ga", 0.1667, 0.6667, 0.3717], ["Ga", 0.3333, 1.0, 0.3717], ["Ga", 0.1667, 0.1667, 0.3717], ["Ga", 0.3333, 0.5, 0.3717], ["Ga", 0.5, 0.8333, 0.3717], ["Ga", 0.5, 0.3333, 0.3717], ["Ga", 0.6667, 0.6667, 0.3717], ["Ga", 0.8333, 1.0, 0.3717], ["Ga", 0.6667, 0.1667, 0.3717], ["Ga", 0.8333, 0.5, 0.3717], ["Ga", 0.0, 0.8333, 0.3717], ["Ga", 1.0, 0.3333, 0.3717], ["N", 0.0, 0.5, 0.3599], ["N", 0.1667, 0.8333, 0.3599], ["N", 0.0, 0.0, 0.3599], ["N", 0.1667, 0.3333, 0.3599], ["N", 0.3333, 0.6667, 0.3599], ["N", 0.3333, 0.1667, 0.3599], ["N", 0.5, 0.5, 0.3599], ["N", 0.6667, 0.8333, 0.3599], ["N", 0.5, 0.0, 0.3599], ["N", 0.6667, 0.3333, 0.3599], ["N", 0.8333, 0.6667, 0.3599], ["N", 0.8333, 0.1667, 0.3599], ["Ga", 0.0, 0.5, 0.324], ["Ga", 0.1667, 0.8333, 0.324], ["Ga", 0.0, 0.0, 0.324], ["Ga", 0.1667, 0.3333, 0.324], ["Ga", 0.3333, 0.6667, 0.324], ["Ga", 0.3333, 0.1667, 0.324], ["Ga", 0.5, 0.5, 0.324], ["Ga", 0.6667, 0.8333, 0.324], ["Ga", 0.5, 0.0, 0.324], ["Ga", 0.6667, 0.3333, 0.324], ["Ga", 0.8333, 0.6667, 0.324], ["Ga", 0.8333, 0.1667, 0.324], ["N", 0.1667, 0.6667, 0.3123], ["N", 0.3333, 1.0, 0.3123], ["N", 0.1667, 0.1667, 0.3123], ["N", 0.3333, 0.5, 0.3123], ["N", 0.5, 0.8333, 0.3123], ["N", 0.5, 0.3333, 0.3123], ["N", 0.6667, 0.6667, 0.3123], ["N", 0.8333, 1.0, 0.3123], ["N", 0.6667, 0.1667, 0.3123], ["N", 0.8333, 0.5, 0.3123], ["N", 0.0, 0.8333, 0.3123], ["N", 1.0, 0.3333, 0.3123], ["H", 0.3333, 1.0, 0.2936], ["H", 0.1667, 0.1667, 0.2936], ["H", 0.3333, 0.5, 0.2936], ["H", 0.5, 0.8333, 0.2936], ["H", 0.6667, 0.6667, 0.2936], ["H", 0.6667, 0.1667, 0.2936], ["H", 0.8333, 0.5, 0.2936], ["H", 0.0, 0.8333, 0.2936], ["H", 1.0, 0.3333, 0.2936], ["Ga", 0.0129, 0.5079, 0.0004], ["Ga", 0.1645, 0.8443, 0.9972], ["Ga", 0.003, 0.008, 0.9988], ["Ga", 0.1644, 0.3278, 0.0108], ["Ga", 0.3377, 0.6702, 0.9989], ["Ga", 0.3396, 0.1857, 0.0003], ["Ga", 0.4833, 0.4839, 0.0005], ["Ga", 0.6731, 0.8332, 0.9983], ["Ga", 0.4955, 0.9922, 0.9969], ["Ga", 0.6613, 0.3261, 0.9988], ["Ga", 0.8188, 0.652, 0.9981], ["Ga", 0.8293, 0.1709, 0.9976], ["N", 0.1744, 0.6799, 0.011], ["N", 0.334, 0.0095, 0.0095], ["N", 0.1694, 0.1638, 0.0141], ["N", 0.3292, 0.5008, 0.0133], ["N", 0.5043, 0.8321, 0.0112], ["N", 0.5064, 0.3357, 0.0136], ["N", 0.6555, 0.6563, 0.0106], ["N", 0.8362, 0.007, 0.0109], ["N", 0.661, 0.1607, 0.0109], ["N", 0.8358, 0.4938, 0.0107], ["N", 0.9895, 0.8305, 0.0097], ["N", 0.9986, 0.3335, 0.0122], ["Ga", 0.1687, 0.6698, 0.0469], ["Ga", 0.3341, 0.001, 0.0462], ["Ga", 0.1669, 0.1622, 0.0494], ["Ga", 0.3367, 0.5043, 0.0489], ["Ga", 0.5015, 0.8342, 0.0467], ["Ga", 0.5015, 0.3335, 0.0484], ["Ga", 0.6658, 0.666, 0.0467], ["Ga", 0.8334, 0.0012, 0.0466], ["Ga", 0.6649, 0.1651, 0.0466], ["Ga", 0.8328, 0.499, 0.0467], ["Ga", 0.9982, 0.8322, 0.0462], ["Ga", 0.9952, 0.3328, 0.0485], ["N", 0.0, 0.5, 0.0594], ["N", 0.1667, 0.8333, 0.0594], ["N", 0.0, 0.0, 0.0594], ["N", 0.1667, 0.3333, 0.0594], ["N", 0.3333, 0.6667, 0.0594], ["N", 0.3333, 0.1667, 0.0594], ["N", 0.5, 0.5, 0.0594], ["N", 0.6667, 0.8333, 0.0594], ["N", 0.5, 0.0, 0.0594], ["N", 0.6667, 0.3333, 0.0594], ["N", 0.8333, 0.6667, 0.0594], ["N", 0.8333, 0.1667, 0.0594], ["Ga", 0.0, 0.5, 0.0953], ["Ga", 0.1667, 0.8333, 0.0953], ["Ga", 0.0, 0.0, 0.0953], ["Ga", 0.1667, 0.3333, 0.0953], ["Ga", 0.3333, 0.6667, 0.0953], ["Ga", 0.3333, 0.1667, 0.0953], ["Ga", 0.5, 0.5, 0.0953], ["Ga", 0.6667, 0.8333, 0.0953], ["Ga", 0.5, 0.0, 0.0953], ["Ga", 0.6667, 0.3333, 0.0953], ["Ga", 0.8333, 0.6667, 0.0953], ["Ga", 0.8333, 0.1667, 0.0953], ["N", 0.1667, 0.6667, 0.107], ["N", 0.3333, 1.0, 0.107], ["N", 0.1667, 0.1667, 0.107], ["N", 0.3333, 0.5, 0.107], ["N", 0.5, 0.8333, 0.107], ["N", 0.5, 0.3333, 0.107], ["N", 0.6667, 0.6667, 0.107], ["N", 0.8333, 1.0, 0.107], ["N", 0.6667, 0.1667, 0.107], ["N", 0.8333, 0.5, 0.107], ["N", 0.0, 0.8333, 0.107], ["N", 1.0, 0.3333, 0.107], ["Ga", 0.1667, 0.6667, 0.1429], ["Ga", 0.3333, 1.0, 0.1429], ["Ga", 0.1667, 0.1667, 0.1429], ["Ga", 0.3333, 0.5, 0.1429], ["Ga", 0.5, 0.8333, 0.1429], ["Ga", 0.5, 0.3333, 0.1429], ["Ga", 0.6667, 0.6667, 0.1429], ["Ga", 0.8333, 1.0, 0.1429], ["Ga", 0.6667, 0.1667, 0.1429], ["Ga", 0.8333, 0.5, 0.1429], ["Ga", 0.0, 0.8333, 0.1429], ["Ga", 1.0, 0.3333, 0.1429], ["N", 0.0, 0.5, 0.1546], ["N", 0.1667, 0.8333, 0.1546], ["N", 0.0, 0.0, 0.1546], ["N", 0.1667, 0.3333, 0.1546], ["N", 0.3333, 0.6667, 0.1546], ["N", 0.3333, 0.1667, 0.1546], ["N", 0.5, 0.5, 0.1546], ["N", 0.6667, 0.8333, 0.1546], ["N", 0.5, 0.0, 0.1546], ["N", 0.6667, 0.3333, 0.1546], ["N", 0.8333, 0.6667, 0.1546], ["N", 0.8333, 0.1667, 0.1546], ["Ga", 0.0, 0.5, 0.1905], ["Ga", 0.1667, 0.8333, 0.1905], ["Ga", 0.0, 0.0, 0.1905], ["Ga", 0.1667, 0.3333, 0.1905], ["Ga", 0.3333, 0.6667, 0.1905], ["Ga", 0.3333, 0.1667, 0.1905], ["Ga", 0.5, 0.5, 0.1905], ["Ga", 0.6667, 0.8333, 0.1905], ["Ga", 0.5, 0.0, 0.1905], ["Ga", 0.6667, 0.3333, 0.1905], ["Ga", 0.8333, 0.6667, 0.1905], ["Ga", 0.8333, 0.1667, 0.1905], ["N", 0.1667, 0.6667, 0.2023], ["N", 0.3333, 1.0, 0.2023], ["N", 0.1667, 0.1667, 0.2023], ["N", 0.3333, 0.5, 0.2023], ["N", 0.5, 0.8333, 0.2023], ["N", 0.5, 0.3333, 0.2023], ["N", 0.6667, 0.6667, 0.2023], ["N", 0.8333, 1.0, 0.2023], ["N", 0.6667, 0.1667, 0.2023], ["N", 0.8333, 0.5, 0.2023], ["N", 0.0, 0.8333, 0.2023], ["N", 1.0, 0.3333, 0.2023], ["H", 0.3333, 1.0, 0.221], ["H", 0.1667, 0.1667, 0.221], ["H", 0.3333, 0.5, 0.221], ["H", 0.5, 0.8333, 0.221], ["H", 0.6667, 0.6667, 0.221], ["H", 0.6667, 0.1667, 0.221], ["H", 0.8333, 0.5, 0.221], ["H", 0.0, 0.8333, 0.221], ["H", 1.0, 0.3333, 0.221], ["O", 0.5064, 0.3444, 0.6411], ["O", 0.7287, 0.4662, 0.69], ["O", 0.9392, 0.8728, 0.5932], ["Ca", 0.8604, 0.7733, 0.8432], ["Pr", 0.2135, 0.7222, 0.8735], ["Ca", 0.2835, 0.8918, 0.6672], ["O", 0.4342, 0.2116, 0.9205], ["O", 0.2733, 0.546, 0.5964], ["O", 0.1515, 0.8615, 0.964], ["O", 0.8342, 0.6689, 0.6425], ["Ca", 0.8726, 0.6836, 0.5677], ["O", 0.3875, 0.6675, 0.8621], ["O", 0.8313, 0.2054, 0.9643], ["Ca", 0.8832, 0.5253, 0.8855], ["O", 0.4092, 0.4201, 0.698], ["Ca", 0.0603, 0.111, 0.621], ["O", 0.8434, 0.3322, 0.6462], ["O", 0.4468, 0.4745, 0.5507], ["O", 0.0417, 0.0827, 0.5482], ["O", 0.3404, 0.7439, 0.9105], ["O", 0.8434, 0.996, 0.6432], ["O", 0.6514, 0.5856, 0.7404], ["O", 0.753, 0.1256, 0.5483], ["Ca", 0.7377, 0.4306, 0.6241], ["O", 0.0558, 0.5096, 0.9673], ["O", 0.0623, 0.7678, 0.6951], ["O", 0.0454, 0.4636, 0.5485], ["Ca", 0.4808, 0.0237, 0.8241], ["Ca", 0.4937, 0.6824, 0.5703], ["Ca", 0.5596, 0.2196, 0.8862], ["Ca", 0.549, 0.7423, 0.8317], ["Ca", 0.399, 0.1144, 0.6221], ["O", 0.3743, 0.1238, 0.5476], ["Ca", 0.7401, 0.7587, 0.7658], ["O", 0.0032, 0.7147, 0.8612], ["Ca", 0.6136, 0.878, 0.6691], ["O", 0.0866, 0.789, 0.5483], ["O", 0.6828, 0.9614, 0.9167], ["Ca", 0.3878, 0.7674, 0.6227], ["Ca", 0.9449, 0.7905, 0.9464], ["Pr", 0.5838, 0.4279, 0.8292], ["Ca", 0.2765, 0.2104, 0.6728], ["O", 0.5448, 0.6122, 0.9184], ["Pr", 0.8518, 0.4393, 0.9474], ["Ca", 0.5181, 0.6558, 0.7186], ["Ca", 0.5441, 0.8786, 0.8834], ["Ca", 0.4913, 0.3128, 0.5703], ["Ca", 0.1982, 0.368, 0.7134], ["Ca", 0.8361, 0.6742, 0.7151], ["O", 0.0638, 0.1221, 0.697], ["Ca", 0.3381, 0.541, 0.8979], ["O", 0.6674, 0.4232, 0.8654], ["O", 0.4657, 0.0054, 0.8654], ["O", 0.5235, 0.2304, 0.8141], ["Ca", 0.9685, 0.2865, 0.9], ["Pr", 0.1945, 0.1241, 0.9325], ["O", 0.7166, 0.84, 0.966], ["Ca", 0.7243, 0.1078, 0.6222], ["O", 0.1554, 0.3063, 0.6442], ["O", 0.9326, 0.869, 0.7395], ["O", 0.4778, 0.9482, 0.9645], ["Ca", 0.9528, 0.5451, 0.6715], ["O", 0.5029, 0.9928, 0.6443], ["O", 0.0642, 0.4421, 0.6943], ["Ca", 0.5242, 0.9839, 0.7234], ["O", 0.6009, 0.2076, 0.7219], ["O", 0.0535, 0.0795, 0.9675], ["O", 0.9755, 0.6378, 0.923], ["Ca", 0.8351, 0.0025, 0.5708], ["Ca", 0.7427, 0.7983, 0.621], ["Ca", 0.6143, 0.5535, 0.6669], ["O", 0.3401, 0.6321, 0.9661], ["O", 0.6248, 0.3057, 0.9656], ["Ca", 0.1626, 0.3319, 0.5733], ["O", 0.786, 0.5995, 0.9655], ["Ca", 0.8365, 0.3346, 0.5717], ["O", 0.9284, 0.5589, 0.5941], ["Pr", 0.2121, 0.6697, 0.7129], ["O", 0.7038, 0.4108, 0.5487], ["Ca", 0.5545, 0.3759, 0.7231], ["O", 0.9739, 0.9591, 0.9188], ["O", 0.3671, 0.3474, 0.9736], ["O", 0.365, 0.0859, 0.6892], ["O", 0.1631, 0.3145, 0.9217], ["O", 0.6119, 0.8958, 0.5947], ["O", 0.7067, 0.7953, 0.5485], ["Ca", 0.5236, 0.781, 0.9427], ["Ca", 0.0697, 0.4417, 0.6249], ["Ca", 0.1698, 0.6662, 0.5724], ["O", 0.6937, 0.661, 0.8137], ["Ca", 0.0498, 0.7708, 0.6205], ["O", 0.7196, 0.8326, 0.8627], ["Ca", 0.953, 0.2212, 0.6725], ["O", 0.298, 0.8583, 0.7407], ["O", 0.6173, 0.8524, 0.7447], ["Ca", 0.8531, 0.0347, 0.9461], ["Ca", 0.1908, 0.408, 0.9591], ["O", 0.4192, 0.798, 0.6937], ["O", 0.3688, 0.7492, 0.548], ["Ca", 0.5032, 0.0004, 0.5733], ["O", 0.2758, 0.2264, 0.5946], ["Ca", 0.2065, 0.7199, 0.9441], ["Ca", 0.8324, 0.9754, 0.7179], ["Ca", 0.5377, 0.4298, 0.9422], ["Ca", 0.3643, 0.4331, 0.6253], ["O", 0.3041, 0.5704, 0.738], ["Ca", 0.1717, 0.0024, 0.5716], ["O", 0.1558, 0.6711, 0.6421], ["O", 0.7743, 0.3057, 0.9101], ["Ca", 0.1614, 0.9513, 0.7229], ["O", 0.4758, 0.8427, 0.8053], ["O", 0.6117, 0.216, 0.5965], ["O", 0.1605, 0.9923, 0.6437], ["O", 0.7335, 0.7774, 0.6914], ["O", 0.5266, 0.6662, 0.6379], ["O", 0.0786, 0.489, 0.8838], ["Ca", 0.7549, 0.8078, 0.9018], ["Pr", 0.6227, 0.2143, 0.6813], ["Ca", 0.4065, 0.7701, 0.7666], ["Ca", 0.9514, 0.8885, 0.6685], ["Ca", 0.5936, 0.1247, 0.9404], ["O", 0.2922, 0.8968, 0.5947], ["O", 0.7296, 0.0757, 0.6915], ["O", 0.955, 0.2277, 0.5955]]}, "definitions": "The barrier for holes is the channel's valence edge less the insulator's, and that for electrons is the insulator's conduction edge less the channel's. By our own rule, the glass's valence edge passes over one filled level for every 20 anions, which in oxides usually puts it 0.2 to 0.7 eV under the highest, and with nitrogen can put it further. Its conduction edge passes over up to as many empty levels that are spread over fewer than ten atoms.", "notes_on_the_results": {"caveats": ["Half or more of this design's stacks partly crystallised, so its mean barriers aren't those of a wholly amorphous insulator."]}, "run_times": ["r²SCAN and HSE06 on the channel's crystal in our DFT code (4 atoms): 11 s on 16 vCPUs (Intel Xeon).", "melt, quench and vibrations of the glass with PET-MAD, 6 runs (115 atoms): 1,529 to 2,124 s each on 4 vCPUs (AMD EPYC).", "r²SCAN relaxation of the glass in our DFT code, 6 runs (115 atoms): 325 to 886 s each on 16 vCPUs (Intel Xeon).", "levels of the glass in our DFT code, once with HSE06 and twice with dielectric-dependent PBE0, 6 runs (115 atoms): 472 to 1,372 s each on 16 vCPUs (Intel Xeon).", "melt and quench of the insulator on the channel with PET-MAD, 10 runs (292 atoms): 1,113 to 1,655 s each on 16 vCPUs (AMD EPYC).", "r²SCAN relaxation of the stack in our DFT code, 10 runs (382 atoms): 579 to 1,709 s each on 16 vCPUs (Intel Xeon)."]}